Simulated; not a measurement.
{"what": "The passage of one Pt atom through monolayer 1T-TiS₂ with two S vacancies, one in each face and as close as they can be.", "series": ["Metals through monolayer 1T-TiS₂ with two S vacancies, one in each face and as close as they can be (the metal changes)", "Pt through openings in monolayer 1T-TiS₂ (the opening changes)", "Pt through sheets with two chalcogen vacancies, one in each face and as close as they can be (the sheet changes)"], "method": "Plane-wave PAW DFT in our DFT code, with a smooth cutoff about 570 eV, Gaussian smearing of 0.05 eV, a dipole correction and a search for lower electronic states at each minimum and top. Structures, and every value that names no other method, are from r²SCAN+rVV10 on a shifted 2×2 k-mesh, at its own lattice constant. The values of HSE06+rVV10, rev-vdW-DF2, RPBE are single points at those structures, and not their own minima or saddles. HSE06's rVV10 has our DFT code's own fitted damping. RPBE has no dispersion. VASP 6.6.1 repeated r²SCAN+rVV10's single points with its own PAW datasets, at 600 eV. Each value under energies includes the change that r²SCAN+rVV10 gave on a shifted 4×4 k-mesh. The periodic cell is neutral, with one guest, and the sheet free-standing, with no substrate, metal film or field. Energies are static, with no zero-point or thermal terms, and with collinear spin and no spin–orbit coupling.", "search": "The learned potential PET-MAD-S 1.6 proposed the structures: it dropped the atom on up to ten spots of each face (or of one, where they're alike) and put it at 16 random places in the sheet, all within 3.2 Å of the defect's middle, and relaxed 8 ways through, of which 1 had its minima relaxed in DFT. The minima and tops given here were then relaxed in r²SCAN+rVV10, with every atom free and the cell fixed, the tops by a climbing elastic band. The atom was also dropped into the widest channel in r²SCAN+rVV10 itself. The path is the lowest over all those hops, which may be joined through copies by symmetry. Hops that looked far lower than the highest weren't climbed. No path was tried on which the atom stays behind in place of one of the sheet's, so a lower route may exist. The landings and the path were chosen on the coarser k-mesh. In choosing the deepest minimum, one more within 0.15 eV of the lowest was also compared on the finer one.", "lab_check": "The barriers are unchecked, as we found no measured one for a metal's passage through a known opening. Against related measurements, mostly on supported sheets or bulk crystals, r²SCAN+rVV10 missed two of our marks. Taking a top under the free atom's energy plus 0.3 eV as passable, it gave 4 of 5 reported outcomes (3 of them inferred with DFT's help), but not the only one that was blocked, Au at bilayer silica. For K on graphene it gave a binding 46% (0.46 eV) stronger, and a height just over 7% lower, than those on graphite, against marks of 25% and 7%. It met our marks on 6 bond lengths in graphene's holes (1.2% off on average; 4 are EXAFS fits of N-doped carbon powders) and on adatoms' sites and magnetism (5 of 6 right, but not Co's site).", "known_errors": "The search can miss a lower path or minimum. A second one, with other random starts and twice the effort, moved 5 of 58 random cases' barriers by over 0.1 eV: one down by 0.4 eV (53%), and four up by 8 to 14%. Another learned potential led DFT to a barrier over 0.1 eV lower in 2 of 27 (by 4 to 5%), and to such a deeper minimum in 1 of 28 (by 7% of its binding). Cells about twice as large moved 10 barriers by 0.05 eV on average (1.5% of their mean, but 45% of the smallest), and their binding energies by up to 7%, though the cases that depend most on the k-mesh weren't among them. In 4 cases VASP, on the same structures, differed by up to 0.02 eV in the barrier (at most 8%) and up to 0.13 eV in the binding energy (29% of that one).", "definitions": "A minimum counts if the guest has pulled none of the sheet's atoms from its place and lies within 4.0 Å of the defect's axis, or else only where no other was found. A landing is the lowest such one that an atom dropped from that side relaxed into, which can lie within the sheet, or at which the proposed paths stopped at over 1.9 Å from the middle on that side, if the way from there has the same top. A barrier is the path's top over that landing, so it leaves out the energy to get away again afterwards. The binding energy is the free atom's and the empty sheet's, less that of the deepest minimum that counts, which needn't lie on the path. A height is over the sheet's middle plane, as that lies about the atom. The solid metal is fcc Pt.", "empty_sheet": {"cell": "Ti16S30", "unstrained_lattice_constant_A": 3.411, "faces_are_alike": true, "widest_straight_channel_radius_to_the_nuclei_A": 2.22, "cell_moment_muB": {"r²SCAN+rVV10": 4.0, "HSE06+rVV10": 4.0, "rev-vdW-DF2": 3.29, "RPBE": 3.78, "r²SCAN+rVV10 in VASP": 4.0}, "work_function_of_the_upper_face_eV": 5.61, "about": "This is the lowest form that was found from starts near the plain cut. One whose atoms have hopped to other sites could be lower.", "largest_move_as_the_opening_relaxed_A": 0.51}, "free_atom_moment_muB": {"r²SCAN+rVV10": 2.0, "HSE06+rVV10": 2.0, "rev-vdW-DF2": 2.0, "RPBE": 2.0, "r²SCAN+rVV10 in VASP": 2.0}, "energies": {"barrier_from_above_eV": {"r²SCAN+rVV10": 0.94, "HSE06+rVV10": 0.9, "rev-vdW-DF2": 0.82, "RPBE": 0.87, "r²SCAN+rVV10 in VASP": 0.97}, "binding_energy_eV": {"r²SCAN+rVV10": 5.75, "HSE06+rVV10": 5.36, "rev-vdW-DF2": 5.64, "RPBE": 4.51, "r²SCAN+rVV10 in VASP": 5.75}, "top_over_the_free_atom_eV": {"r²SCAN+rVV10": -4.81, "HSE06+rVV10": -4.46, "rev-vdW-DF2": -4.82, "RPBE": -3.64, "r²SCAN+rVV10 in VASP": -4.79}, "deepest_minimum_over_the_solid_metal_eV": {"r²SCAN+rVV10": 0.36}, "top_over_the_solid_metal_eV": {"r²SCAN+rVV10": 1.3}, "deepest_minimum_over_an_adatom_on_the_perfect_sheet_eV": {"r²SCAN+rVV10": -1.06, "HSE06+rVV10": -1.0, "rev-vdW-DF2": -0.98, "RPBE": -0.86}, "top_over_an_adatom_on_the_perfect_sheet_eV": {"r²SCAN+rVV10": -0.12, "HSE06+rVV10": -0.1, "rev-vdW-DF2": -0.16, "RPBE": 0.01}}, "agreement": {"barrier_from_above": "The 4 functionals span 0.12 eV (13% of r²SCAN+rVV10's value), and agree on the sign.", "binding_energy": "The 4 functionals span 1.24 eV (22% of r²SCAN+rVV10's value), and agree on the sign.", "top_over_the_free_atom": "The 4 functionals span 1.18 eV (25% of r²SCAN+rVV10's value), and agree on the sign."}, "rates": {"about": "log₁₀ of the passages a second of an atom at the upper landing, by Arrhenius's law with an assumed, and not calculated, attempt frequency of 10¹³ per second. It leaves out getting away on the far side, and the atom's leaving by easier ways.", "at_100_C": {"r²SCAN+rVV10": 0.3, "HSE06+rVV10": 0.8, "rev-vdW-DF2": 1.9, "RPBE": 1.2, "spread_in_decades": 1.6}, "at_400_C": {"r²SCAN+rVV10": 6.0, "HSE06+rVV10": 6.3, "rev-vdW-DF2": 6.9, "RPBE": 6.5, "spread_in_decades": 0.9}}, "landing_from_above": {"height_A": 1.39, "nearest_neighbours_A": {"Ti": [2.47, 2.5, 2.51]}, "guest_hirshfeld_moment_muB": 0.01, "guest_bader_charge_e": -0.77, "largest_move_of_a_sheet_atom_A": 0.45, "cell_moment_muB": {"r²SCAN+rVV10": 1.99, "HSE06+rVV10": 2.0, "rev-vdW-DF2": 1.28, "RPBE": 1.72, "r²SCAN+rVV10 in VASP": 1.99}, "work_function_of_the_upper_face_eV": 5.54}, "top_of_the_path": {"height_A": -0.86, "nearest_neighbours_A": {"Ti": [2.45, 2.52, 2.69], "S": [2.49]}, "guest_hirshfeld_moment_muB": 0.22, "guest_bader_charge_e": -0.47, "largest_move_of_a_sheet_atom_A": 0.5, "cell_moment_muB": {"r²SCAN+rVV10": 1.99, "HSE06+rVV10": 2.0, "rev-vdW-DF2": 1.17, "RPBE": 0.47, "r²SCAN+rVV10 in VASP": 3.84}, "work_function_of_the_upper_face_eV": 5.62, "energy_of_bending_the_sheet_alone_eV": 0.4}, "path": {"about": "From above to below, in r²SCAN+rVV10, without the finer mesh. Energies count from the landing from above, and the images' include the smearing's entropy.", "steps": [{"minimum_eV": 0.0, "height_A": 1.39, "nearest_neighbours_A": {"Ti": [2.47, 2.5, 2.51]}}, {"hop": "climbed", "top_eV": 0.94, "images_height_A": [1.39, 1.27, 0.86, 0.58, 0.46], "images_eV": [0.0, 0.17, 0.94, 0.7, 0.26], "images_cell_moment_muB": [2.0, 2.0, 0.0, 1.9, 2.0]}, {"minimum_eV": 0.25, "height_A": 0.46, "nearest_neighbours_A": {"S": [2.3, 2.31, 2.52], "Ti": [2.44, 2.63, 2.66]}}, {"hop": "climbed", "top_eV": 0.94, "images_height_A": [0.46, -0.34, -0.86, -1.23, -1.38], "images_eV": [0.26, 0.69, 0.94, 0.22, 0.0], "images_cell_moment_muB": [2.0, 2.0, 2.0, 2.0, 2.0]}, {"minimum_eV": 0.0, "height_A": -1.39, "nearest_neighbours_A": {"Ti": [2.47, 2.5, 2.51]}}], "crosses_this_far_from_the_axis_A": 0.5}, "structures": {"about": "Cartesian positions in Å, from r²SCAN+rVV10, of the guest and of 24 of the sheet's atoms about its way.", "cell": [[13.645, 0.0, 0.0], [-6.822, 11.817, 0.0], [0.0, 0.0, 17.0]], "empty": ["Ti -1.10 1.92 0.00", "Ti -2.64 4.57 0.00", "S -0.89 3.58 1.48", "S -2.65 2.56 -1.48", "Ti 2.64 -4.57 0.00", "Ti 1.10 -1.92 0.00", "S 2.65 -2.56 1.48", "S 0.89 -3.58 -1.48", "Ti 2.85 1.65 -0.14", "S 4.23 0.52 1.38", "S 2.38 -0.47 -1.25", "Ti 0.89 4.48 -0.01", "S 2.57 3.41 1.38", "S 0.79 2.30 -1.25", "Ti 4.32 -1.47 -0.01", "S -4.38 -2.52 1.50", "Ti -4.32 1.47 0.01", "S -2.38 0.47 1.25", "S -4.23 -0.52 -1.38", "Ti -0.89 -4.48 0.01", "S 0.85 -5.42 1.43", "Ti -2.85 -1.65 0.14", "S -0.79 -2.30 1.25", "S -2.57 -3.41 -1.38"], "landing_from_above": ["Pt 0.70 0.42 1.41", "Ti -0.88 1.83 0.06", "Ti -2.61 4.53 -0.06", "S -0.85 3.57 1.46", "S -2.57 2.45 -1.43", "Ti 2.60 -4.53 -0.05", "Ti 1.11 -1.67 0.10", "S 2.67 -2.52 1.46", "S 0.84 -3.43 -1.41", "Ti 2.50 1.46 0.08", "S 4.25 0.46 1.40", "S 2.52 -0.52 -1.39", "Ti 0.89 4.51 -0.07", "S 2.53 3.45 1.41", "S 0.83 2.44 -1.42", "Ti 4.33 -1.47 -0.08", "S -4.39 -2.53 1.53", "Ti -4.25 1.49 0.03", "S -2.43 0.47 1.32", "S -4.20 -0.54 -1.33", "Ti -0.85 -4.45 0.03", "S 0.87 -5.43 1.40", "Ti -2.81 -1.65 0.24", "S -0.82 -2.38 1.36", "S -2.55 -3.37 -1.34"], "top_of_the_path": ["Pt -0.62 -0.38 -0.86", "Ti -0.95 2.06 -0.28", "Ti -2.62 4.61 -0.03", "S -0.84 3.57 1.37", "S -2.65 2.64 -1.63", "Ti 2.60 -4.54 0.10", "Ti 0.86 -1.93 0.31", "S 2.65 -2.53 1.62", "S 0.80 -3.52 -1.27", "Ti 2.79 1.67 -0.24", "S 4.21 0.58 1.34", "S 2.20 -0.47 -1.13", "Ti 0.92 4.57 -0.07", "S 2.53 3.39 1.33", "S 0.93 2.54 -1.52", "Ti 4.17 -1.46 0.05", "S -4.37 -2.50 1.48", "Ti -4.25 1.48 -0.15", "S -2.15 0.45 0.92", "S -4.21 -0.59 -1.42", "Ti -0.88 -4.58 0.18", "S 0.88 -5.53 1.54", "Ti -2.72 -1.75 0.10", "S -0.95 -2.60 1.62", "S -2.51 -3.51 -1.35"]}, "run_times": ["relaxation with r²SCAN+rVV10 in our DFT code (3 atoms): 6 s on 8 vCPUs (AMD EPYC).", "starting structures, relaxed by the learned potential PET-MAD-S 1.6 (46 atoms): 52 s on 4 vCPUs (AMD EPYC).", "r²SCAN+rVV10 relaxations in our DFT code, with searches for lower electronic states, 22 runs (46 to 47 atoms): 158 to 1,207 s each on 16 vCPUs (AMD EPYC).", "a search for resting places and paths, by the learned potential PET-MAD-S 1.6 (47 atoms): 237 s on 8 vCPUs (AMD EPYC).", "r²SCAN+rVV10 climbing elastic band in our DFT code, with a search for lower electronic states at its top, 2 runs (47 atoms): 1,604 to 2,087 s each on 16 vCPUs (AMD EPYC).", "single points in our DFT code, with searches for lower electronic states, by r²SCAN+rVV10, rev-vdW-DF2, RPBE, 5 runs (1 to 47 atoms): 229 to 1,645 s each on 16 vCPUs (AMD EPYC, Intel Xeon 6975P-C).", "HSE06+rVV10 single point in our DFT code, started from r²SCAN+rVV10's, with searches for lower electronic states, 4 runs (1 to 47 atoms): 45 to 75 s each on one H200.", "single points in our DFT code, with searches for lower electronic states, by r²SCAN+rVV10 (46 atoms): 231 s on 16 vCPUs (AMD EPYC).", "r²SCAN+rVV10 relaxation of the solid metal in our DFT code (1 atoms): 10 s on 8 vCPUs (AMD EPYC)."]}